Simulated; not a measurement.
{"formula": "Li2SnP2O7", "space_group": "P-1", "property": "spin–orbit splittings at the band edges", "method": {"name": "r²SCAN with spin–orbit coupling", "program": "dft", "known_error": "In our tests on 11 semiconductors with no atom heavier than tellurium, r²SCAN's split-off energies were typically 5% under the measured ones (in Carrier and Wei, arXiv:cond-mat/0403409), while its gaps are usually too narrow, and its spin splittings have had only one test against measurement (Sakano et al., arXiv:1205.3005)."}, "notes": ["The bands, and so the gap, were made self-consistent with spin–orbit coupling, with no atom moved.", "The crystal has an inversion, which with time reversal keeps every level twofold, so no band's spins are split.", "Coordinates of k are in the reciprocal axes of the conventional cell.", "The remaining notes are on the crystal's structure and ground state.", "The gap in r²SCAN is typically 20 to 30% too narrow, by our tests."], "values": {"r²SCAN_gap_without_the_coupling_eV": 4.61, "r²SCAN_gap_with_the_coupling_eV": 4.57, "valence_top_at": "near k = (0.23, 0.44, 0.08)", "conduction_bottom_at": "zone-boundary point k = (0, 0.5, −0.5)", "valence_spin_splitting_meV": 0, "valence_spin_splitting_coefficient_α_eV_Å": 0, "conduction_spin_splitting_meV": 0, "conduction_spin_splitting_coefficient_α_eV_Å": 0}, "structure": {"cell": {"a": 5.139, "b": 7.525, "c": 8.542, "alpha": 114.03, "beta": 91.87, "gamma": 88.43}, "sites": [["Li", "2i", 0.1755, 0.1556, 0.0982], ["Li", "2i", 0.1915, 0.1346, 0.5011], ["Sn", "2i", 0.2637, 0.7279, 0.1887], ["P", "2i", 0.2862, 0.5597, 0.7874], ["P", "2i", 0.3177, 0.8832, 0.7011], ["O", "2i", -0.0032, 0.407, 0.1685], ["O", "2i", 0.1644, 0.9744, 0.8626], ["O", "2i", 0.1857, 0.8996, 0.5462], ["O", "2i", 0.3444, 0.651, 0.6524], ["O", "2i", 0.3649, 0.3428, 0.6974], ["O", "2i", 0.3962, 0.0511, 0.2777], ["O", "2i", 0.4708, 0.6593, 0.9431]], "relaxed_in": "r²SCAN", "starting_structure": "a calculated one from the Materials Project"}, "ground_state": {"method": "r²SCAN", "program": "dft", "energy_above_hull_meV_per_atom": 29, "magnetic_order": "none"}, "notes_on_the_results": {"notes": ["Without the coupling, neither edge is a threefold level that lies clear of the other bands, so no split-off energy is given.", "The remaining notes are on the crystal's structure and ground state.", "Another structure of this formula, one from the Materials Project in space group C2/c, lies 10 meV per atom below the crystal."]}, "run_times": {"this_property": ["r²SCAN+SOC single point with band energies (24 atoms, 36 k-points, with a search for the band edges over many further k-points): 11 s on 16 vCPUs (AMD EPYC)."]}}